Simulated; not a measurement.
{"formula": "AlBr3", "space_group": "P2_1/c", "property": "the cohesive energy", "method": {"name": "diffusion Monte Carlo on cohesion, starting from the crystal as relaxed in r²SCAN+rVV10", "program": "QMCPACK 4.4.0; Quantum ESPRESSO 7.5", "as_run": ["QMCPACK calculated the energy by diffusion Monte Carlo, with the nodes of LDA's orbitals, for the structure that r²SCAN+rVV10 relaxed, and moved no atom."], "by_quantity": ["cohesive energy: diffusion Monte Carlo"], "in_general": "Fixed-node diffusion Monte Carlo on LDA's orbitals with ccECP pseudopotentials, extrapolated from two supercells and two time steps, without vibrations or spin–orbit coupling. In our tests this set-up missed twelve simple crystals' measurements without zero-point energy (Goldzak et al., 2022) by 0.05 eV per atom on average and 0.12 at most. r²SCAN's average was 0.06. This set-up missed some compounds of Ti or later groups' metals by up to 0.8. Quantum ESPRESSO gives the crystal's orbitals and size corrections, and QMCPACK its energy. The free atoms are QMCPACK's on PySCF's orbitals, or PySCF's alone for H, Li, Be, Na and Mg. Our own scripts extrapolate the energies.", "caveats": ["Spin–orbit coupling, which is left out, lowers the free atoms by about 0.11 eV per atom, by measured or calculated levels, so the cohesive energy of AlBr₃ is too high by up to about that much, here and in a functional alike.", "The error is that of the walks' statistics and of the extrapolation from two supercells to an endless crystal, with an allowance for the fixed nodes and the pseudopotentials. That allowance, 0.06 eV per atom, mostly cancels between two forms of one formula. But a run scatters by about 0.02, or about its statistical error where that is larger, and such scatter doesn't cancel."]}, "notes": ["QMCPACK calculated the energy by diffusion Monte Carlo, with the nodes of LDA's orbitals, for the structure that r²SCAN+rVV10 relaxed, and moved no atom.", "The error is that of the walks' statistics and of the extrapolation from two supercells to an endless crystal, with an allowance for the fixed nodes and the pseudopotentials. That allowance, 0.06 eV per atom, mostly cancels between two forms of one formula. But a run scatters by about 0.02, or about its statistical error where that is larger, and such scatter doesn't cancel. The statistical error is a chosen aim, which longer walks would lower."], "values": {"cohesive_energy_by_diffusion_Monte_Carlo_in_eV_per_atom": 3.21, "correction_by_diffusion_Monte_Carlo_to_the_cohesive_energy_in_eV_per_atom": -0.06}, "structure": {"cell": {"a": 7.436, "b": 6.894, "c": 10.069, "beta": 96.84}, "sites": [["Al", "4e", 0.2012, 0.0952, 0.0494], ["Br", "4e", 0.0784, 0.5713, 0.3475], ["Br", "4e", 0.251, 0.0923, 0.5058], ["Br", "4e", 0.4116, 0.5874, 0.6693]], "relaxed_in": "r²SCAN+rVV10", "starting_structure": "a measured one from the Crystallography Open Database"}, "notes_on_the_results": {"notes": ["Cohesive energy by diffusion Monte Carlo: 3.21 ± 0.07 eV per atom, from free atoms with the same pseudopotentials, without zero-point motion.", "r²SCAN+rVV10 itself gives 3.27 eV per atom, so the correction by diffusion Monte Carlo is −0.06 ± 0.07.", "The walks were in supercells of 16 and 48 atoms at a time step of 0.025 Ha⁻¹, and in the smaller at 0.05 too. Their cohesive energies were first corrected in LDA, by −0.037 and +0.000 eV per atom for their k-points, and by −0.301 and −0.100 for their size, after Kwee, Zhang and Krakauer (2008). The extrapolation to an endless crystal then changes the larger's by +0.013, and that to no time step by +0.006. The walks' statistics alone give an error of 0.023. Spin–orbit coupling, which is left out, lowers the free atoms by about 0.11 eV per atom, by measured or calculated levels, so the cohesive energy of AlBr₃ is too high by up to about that much, here and in a functional alike."], "on_the_method": {"uncertainty_of_the_calculation": {"cohesive energy": "0.07 eV per atom"}}}, "run_times": {"this_calculation": ["Quantum ESPRESSO, LDA ground states without and with the KZK finite-size correction (16 atoms, 32 k-points, 140 Ry cutoff): 2.8 min on 16 vCPUs (AMD EPYC)."]}}